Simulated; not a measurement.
{"formula": "Co3Ni2Ir2", "space_group": "C2/m", "property": "relaxed structure and formation energy", "method": {"name": "r²SCAN", "program": "dft", "known_error": "On magnetic metals in our tests, it missed measured formation enthalpies by 0.08 eV per atom and volumes by 2% on average. Its competing phases and elements may have used any of our builds. Put on one zero, their energies agreed within 0.13 meV per atom in nine of ten, but about one magnetic run in fifty ended in another state."}, "notes": ["A learned potential took the relaxation's first steps, and DFT finished it. No distortion of lower symmetry was looked for, except any that an order of spins or orbitals brings, so the crystal may be unstable against one.", "The values with spin–orbit coupling rest on a further run, with no atom moved and the spins started along c. All the others leave it out.", "The hull is built from a list of measured and predicted phases of these elements, in the same method. Most of those were relaxed by a learned potential and then loosely by DFT, which in a few left the potential's cell as it was.", "In our tests the cohesive energies of 22 transition metals missed by 0.4 eV per atom on average, and a compound carries its elements' errors in proportion.", "The states at the Fermi level are averaged over about 0.1 eV.", "A label such as Co1 counts that element's sites, in the structure's order.", "The formation energy is relative to ferromagnetic fcc Co (lower in r²SCAN than its usual form), ferromagnetic fcc Ni and fcc Ir.", "Our list of phases has no other structure of this formula, so none was compared.", "r²SCAN puts the magnetic metals Cr, Fe and Co too low in energy beside many of their compounds, so one that has been made can seem unstable, most of all where that element is among its competing phases. In our tests, the formation energies of CoSb, Co₂P, Zr₂Co, HfCo₂, FeGe, FeSi and Cr₃Si lay about 0.1 to 0.2 eV per atom above measured ones, but those of Pt's alloys with Cr or Fe (CrPt₃, FePt, FePt₃ and Fe₃Pt) lay about as far below.", "The magnetic orders were compared without spin–orbit coupling, which is strong on Ir, and can change which is lowest.", "r²SCAN can give a metal moments that are too large, or that the real one lacks, and can choose the wrong order."], "values": {"formation_energy_eV_per_atom": 0.019, "energy_above_hull_meV_per_atom": 37, "cohesive_energy_eV_per_atom": 5.37, "band_gap_eV": 0.0, "states_at_fermi_level_per_eV_per_atom": 0.74, "unenhanced_sommerfeld_coefficient_mJ_per_K2_per_mol_of_atoms": 1.75, "density_g_per_cm3": 13.44, "volume_Å3_per_atom": 11.98, "magnetic_order": "ferromagnetic", "kind_of_order_is_decided_in_this_method": true, "net_moment_μB_per_formula_unit": 9.23, "formation_energy_with_spin_orbit_eV_per_atom": 0.016, "band_gap_with_spin_orbit_eV": 0.0, "states_at_fermi_level_with_spin_orbit_per_eV_per_atom": 0.79, "dimensions_of_bonding": 3, "is_polar": false, "nearest_neighbours_Å": {"Co–Ir": 2.52, "Co–Ni": 2.52, "Co–Co": 2.54}, "neighbours": {"Co1": "6 Co (4 at 2.54 and 2 at 2.61 Å), 4 Ir at 2.58 Å and 2 Ni at 2.59 Å [cuboctahedron]", "Co2": "3 Ni (1 at 2.52 and 2 at 2.57 Å), 4 Ir (2 at 2.52 and 2 at 2.54 Å) and 5 Co (2 at 2.54, 1 at 2.61 and 2 at 2.68 Å) [cuboctahedron]", "Ni": "4 Co (1 at 2.52, 2 at 2.57 and 1 at 2.59 Å), 3 Ni (2 at 2.52 and 1 at 2.57 Å) and 5 Ir (1 at 2.54, 2 at 2.59 and 2 at 2.60 Å) [cuboctahedron]", "Ir": "6 Co (2 at 2.52, 2 at 2.54 and 2 at 2.58 Å), 5 Ni (1 at 2.54, 2 at 2.59 and 2 at 2.60 Å) and 1 Ir at 2.67 Å [cuboctahedron]"}, "lowest_mixture_of_other_formulas": [{"formula": "Co3Ni", "space_group": "P6_3/mmc", "share_of_atoms": 0.571, "formation_energy_eV_per_atom": -0.021, "structure_is_from": "the Materials Project"}, {"formula": "NiIr", "space_group": "I4_1/amd", "share_of_atoms": 0.286, "formation_energy_eV_per_atom": -0.021, "structure_is_from": "Alexandria"}, {"formula": "Ir", "share_of_atoms": 0.143}], "energy_above_that_mixture_meV_per_atom": 37}, "structure": {"cell": {"a": 8.008, "b": 3.645, "c": 5.83, "beta": 99.75}, "sites": [["Co", "2a", 0, 0, 0], ["Co", "4i", 0.2896, 0, 0.85], ["Ni", "4i", 0.1443, 0, 0.4322], ["Ir", "4i", 0.4231, 0, 0.278]], "relaxed_in": "r²SCAN", "before_relaxation": {"source": "a calculated one from the Alexandria database", "space_group": "C2/m", "cell": {"a": 8.126, "b": 3.619, "c": 5.774, "beta": 97.86}, "sites": [["Co", "2a", 0, 0, 0], ["Co", "4i", 0.2838, 0, 0.8622], ["Ni", "4i", 0.1454, 0, 0.4261], ["Ir", "4i", 0.4293, 0, 0.2808]]}}, "run_times": {"relaxation_and_ground_state": ["The learned potential PET-OMat, first guess at the structure, which DFT may not use (7 atoms): 7 s on 4 vCPUs (Intel Xeon).", "r²SCAN single point, 2 runs (7 atoms): 11 s (108 k-points, spin-polarised) and 13 s (576 k-points, light settings) on 4 vCPUs (AMD EPYC).", "r²SCAN single point, 40 runs (spin-polarised): from 9 s (7 atoms, 576 k-points, light settings) to 94 s (28 atoms, 200 k-points, light settings) on 16 vCPUs, summing to 13 min.", "r²SCAN relaxation, 3 runs (spin-polarised): from 28 s (14 atoms, 240 k-points, 9 steps) to 45 s (7 atoms, 480 k-points, 10 steps) on 16 vCPUs (AMD EPYC), summing to 1.7 min.", "r²SCAN single point with band energies, 2 runs (7 atoms, 1,176 k-points, spin-polarised): 29 s (bands at 366 k-points) and 30 s (bands at 367 k-points) on 16 vCPUs (AMD EPYC).", "r²SCAN single point with density of states (7 atoms, 240 k-points, 1,920-point k-mesh for the density of states, spin-polarised): 24 s on 16 vCPUs (AMD EPYC).", "r²SCAN+SOC single point with density of states (7 atoms, 240 k-points, 1,920-point k-mesh for the density of states): 49 s on 16 vCPUs (AMD EPYC).", "Together these used 4.6 vCPU-hours."]}}